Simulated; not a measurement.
{"formula": "Ni5Si3", "space_group": "P6_3/mcm", "property": "plasma frequency and Fermi velocity", "method": {"name": "r²SCAN", "program": "The DFT code and BoltzTraP2 26.3.1", "known_error": "In our tests on 28 metals, its plasma frequencies missed the measured ones by 13% in the median and were mostly too high, most of all in the magnets Fe and FeSn, at 1.7 and 2.6 times the measured."}, "notes": ["BoltzTraP2 interpolated the bands from 264 irreducible k-points. The sums over the Fermi surface are at 300 K, without spin–orbit coupling. The plasma frequency is Drude's, unscreened. All electrons are taken to have one mean free path λ, which isn't calculated. Correlations that make electrons heavier are left out."], "caution": "The crystal's structure or ground state is in some doubt; see the notes after the results.", "structure": {"cell": {"a": 6.635, "c": 4.665}, "sites": [["Ni", "4d", "1/3", "2/3", 0], ["Ni", "6g", 0.2613, 0, 0.25], ["Si", "6g", 0.612, 0, 0.25]], "relaxed_in": "r²SCAN", "starting_structure": "a calculated one, made by putting other elements into a structure from the Materials Project or the Crystallography Open Database and relaxing it with the learned potential PET-OMat"}, "values": {"plasma_frequency_eV": 3.59, "rms_fermi_velocity_1e5_m_per_s": 3.84, "resistivity_times_mean_free_path_1e-16_ohm_m2": 16.7, "lowest_plasma_frequency_eV": 3.13, "highest_plasma_frequency_eV": 4.36, "resistivity_times_mean_free_path_along_best_axis_1e-16_ohm_m2": 11.3, "resistivity_times_mean_free_path_along_worst_axis_1e-16_ohm_m2": 22.0}, "ground_state": {"method": "r²SCAN", "program": "dft", "energy_above_hull_meV_per_atom": 38, "magnetic_order": "none"}, "notes_on_the_results": {"notes": ["The plasma frequency is 3.13 eV in the ab plane and 4.36 along c, with a root mean square of 3.59. On their own k-mesh, these sums have 0.37 states per eV and atom at the Fermi level.", "The resistivity times λ is 22.0 × 10⁻¹⁶ Ω m² in the ab plane and 11.3 along c, with a harmonic mean of 16.7.", "The remaining notes are on the crystal's structure and ground state.", "Another structure of this formula, one built by analogy with a form of Ni₅Ge₃, in space group C2/c, lies 10 meV per atom below the crystal."]}, "run_times": {"this_property": ["r²SCAN single point with band energies (16 atoms, 324 k-points, bands at 48 k-points): 25 s on 4 vCPUs (AMD EPYC).", "r²SCAN single point with band energies, 4 runs (16 atoms, 324 k-points): from 19 s (bands at 112 k-points) to 27 s (bands at 320 k-points) on 16 vCPUs, summing to 92 s.", "BoltzTraP2, band interpolation and Boltzmann transport, 3 runs (16 atoms, 5 bands): from 4 s (48 irreducible k-points) to 5 s (264 irreducible k-points) on 4 vCPUs (AMD EPYC), summing to 13 s.", "Together these used 27 vCPU-minutes."]}}